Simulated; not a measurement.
{"formula": "La2MgNi2", "space_group": "P4/mbm", "property": "core-level shift in X-ray photoemission", "of": {"line": "La 3d", "reference": "fcc lanthanum, in space group 225"}, "method": {"name": "r²SCAN without spin–orbit coupling, with a core electron lifted to the Fermi level on one atom in a supercell of 40 atoms, and the valence electrons relaxed (ΔSCF). Our own script subtracts the reference crystal's result", "program": "VASP 6.6.1", "known_error": "We have set no line of La against a measurement, and it may miss by more than other elements' did. In our tests on 43 lines of metals it missed the measured shifts by 0.3 eV on average, and Pd's and Pt's in intermetallics were about 0.6 too high."}, "notes": ["A real line of La is often split, since a hole can change the filling of the f shell or couple to it, and this gives only one energy for it. The shell needn't screen the hole here as it does in the reference, which can itself shift the line by 1 eV or more. In our tests, a second code's shift was 0.7 eV lower than VASP's for La in LaN, and 1.2 for Ce in CeO₂.", "A positive shift is a higher binding energy than the reference's. The initial-state part is from the level's depth in the ground state, and the screening part is positive where the hole is screened less well than in the reference. Satellites, vibrations and surfaces are left out.", "The level's depth is from the crystal's own cell, and the screening part from two runs of the supercell with the same settings, with the hole and without. There the hole's atom is a species of its own, and the others may have softer PAW files.", "The reference was calculated at its structure as relaxed in r²SCAN."], "caution": "The crystal's structure or ground state is in some doubt; see the notes after the results.", "structure": {"cell": {"a": 7.632, "c": 3.889}, "sites": [["La", "4g", 0.1731, 0.6731, 0], ["Mg", "2b", 0, 0, 0.5], ["Ni", "4h", 0.3805, 0.8805, 0.5]], "relaxed_in": "r²SCAN", "starting_structure": "a calculated one from the Materials Project"}, "values": {"binding_energy_shift_eV": 0.22, "initial_state_part_eV": -0.66, "screening_part_eV": 0.88, "counted_from": "the Fermi level", "reference_counted_from": "the Fermi level"}, "ground_state": {"method": "r²SCAN", "program": "our DFT code", "energy_above_hull_meV_per_atom": 0, "magnetic_order": "none"}, "notes_on_the_results": {"notes": ["Only the shift is given, since we have no measured line of the reference to set a scale.", "The remaining notes are on the crystal's structure and ground state.", "Learned potentials relaxed some other structures of this formula and put them higher, and DFT didn't calculate them, so one may still be lower."]}, "run_times": {"this_property": ["VASP, r²SCAN ground state with its core levels, 2 runs: 25 s (1 atom, 18×18×18 k-mesh) and 8.6 min (10 atoms, 400 k-points) on 16 vCPUs.", "VASP, r²SCAN ΔSCF core-level binding energy from a ground state and a core-hole run, 2 runs (3×3×3 k-mesh): 32 min (27 atoms) and 1.7 h (40 atoms) on 16 vCPUs.", "Together these used 38 vCPU-hours.", "Its runs, timed or not, include those on its reference."]}}